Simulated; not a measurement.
{"formula": "La3CuSiSe7", "space_group": "P6_3", "property": "band gap's change with temperature", "method": {"name": "the non-adiabatic theory of Allen, Heine and Cardona, with r²SCAN's electrons and harmonic phonons from displaced atoms in a supercell, and a learned potential's thermal expansion", "program": "VASP 6.6.1, with our DFT code for the Born charges, the electronic permittivity and the expansion's effect on the gap; UPET 0.3.1 for the learned potentials; phonopy 4.13.0 to test the phonons; and our own scripts for the force constants, the longest polar waves, Fröhlich's estimate and the expansion", "known_error": "In our tests on tetrahedral group IV, III–V and II–VI semiconductors, 12 slopes near 300 K were typically 12% off measurement, mostly too gentle, and 15 zero-point shifts 40% off (most against the values in Miglio et al., arXiv:2011.12765), mostly too large in size, but other crystals may err far more: in LiH the method missed nearly all of the gap's measured fall from 0 to 300 K."}, "notes": ["Each shift, and each change of the cell, is from the static crystal, whose atoms are at rest. A band edge's shift is positive upward in energy. The edges' wave vectors are the ground state's, and a real or warm crystal may order its valleys otherwise. Excitons, spin–orbit coupling and the phonons' anharmonicity are left out.", "The thermal expansion is by the quasi-harmonic approximation to first order, in the learned potential PET-MAD, on a structure that the potential relaxed and DFT didn't. Its strains are put on the cell that is given, and DFT gives their effect on the gap.", "Such potentials' expansions are typically 10 to 20% off measurement, and sometimes far more, and they often err on which axis expands more.", "The phonons were calculated in one supercell, of 48 atoms and with one wave vector for its electrons, and interpolated to a mesh of 8×8×12, with a correction for longer polar waves.", "A broadening of the levels by 20 meV leaves the polar phonons' part of the slope unsure by about 20%, and usually too steep.", "The interpolation has the atoms' dipoles but not their quadrupoles, which overstates the piezoelectric coupling to sound, and can steepen the gap's fall by a few hundredths of a meV/K.", "r²SCAN puts the empty f bands of La too low, so its conduction edge may have more f character than the real one, and shift differently.", "The vibrations are calculated without rVV10, in the cell that was relaxed with it.", "The real gap of some compounds of Cu widens with warming. If this is such a crystal, even the slope's sign may be wrong. After our tests, and with our DFT code, this method gave PbTe +0.03 meV/K in all and −0.08 at a fixed lattice, against a measured +0.3 to +0.5 (quoted in arXiv:1809.02643).", "Fröhlich's binding, αħω, is what the field of the polar phonons alone would give a carrier at its band edge, and is only for comparison. Its mass is the square of the mean of √m over directions and over the edge's bands, a polar phonon's energy from the edge.", "A band edge's k is in the reciprocal vectors of the cell that is given.", "The gap at 300 K is the ground state's gap plus the shift, so it has that gap's error.", "The remaining notes are on the crystal's structure and ground state.", "r²SCAN+rVV10 puts Cu's and Ag's filled d levels too high, so such a compound's gap is typically 0.6 to 1.1 eV too narrow, and can close."], "caution": "Some of these results are doubtful; see the notes after them.", "structure": {"cell": {"a": 10.713, "c": 6.099}, "sites": [["La", "6c", 0.1281, 0.3565, 0], ["Cu", "2a", 0, 0, 0.4748], ["Si", "2b", "1/3", "2/3", 0.5874], ["Se", "2b", "1/3", "2/3", 0.2191], ["Se", "6c", 0.0899, 0.2516, 0.4855], ["Se", "6c", 0.1079, 0.5837, 0.7292]], "relaxed_in": "r²SCAN+rVV10", "starting_structure": "a calculated one from the Materials Project"}, "values": {"slope_at_300_K_meV_per_K": -0.39, "zero_point_shift_meV": -89, "shift_at_300_K_meV": -170, "change_from_0_to_300_K_meV": -81, "band_gap_at_300_K_in_r²SCAN+rVV10_eV": 1.59, "by_vibrations_at_a_fixed_lattice": {"slope_at_300_K_meV_per_K": -0.42, "zero_point_shift_meV": -92, "shift_at_300_K_meV": -181}, "by_thermal_expansion": {"slope_at_300_K_meV_per_K": 0.03, "zero_point_shift_meV": 3, "shift_at_300_K_meV": 11}, "valence_edge_at_a_fixed_lattice": {"at": "a point near k = (0, 0, 0.14)", "slope_at_300_K_meV_per_K": 0.27, "zero_point_shift_meV": 51, "shift_at_300_K_meV": 106}, "conduction_edge_at_a_fixed_lattice": {"at": "K", "slope_at_300_K_meV_per_K": -0.16, "zero_point_shift_meV": -41, "shift_at_300_K_meV": -75}, "frohlich_coupling": {"hole": 1.7, "electron": 1.4}, "frohlich_binding_meV": {"hole": 40, "electron": 33}, "frohlich_mass_m_e": {"hole": 1.1, "electron": 0.76}, "mean_electronic_permittivity": 7.6, "mean_static_permittivity": 15.0, "mean_polar_phonon_meV": 23, "mean_phonon_meV": 19, "rms_displacement_along_one_axis_pm": {"Si": {"0 K": 4.8, "300 K": 8.8}, "Cu": {"0 K": 5.1, "300 K": 11.8}, "Se": {"0 K": 4.3, "300 K": 9.3}, "La": {"0 K": 3.7, "300 K": 8.9}}, "volume_change_in_a_learned_potential_percent": {"0 K": 0.34, "300 K": 1.18}, "axes_change_at_300_K_in_a_learned_potential_percent": {"a": 0.4, "c": 0.37}}, "ground_state": {"method": "r²SCAN+rVV10", "program": "our DFT code", "energy_above_hull_meV_per_atom": 0, "band_gap_eV": 1.76, "magnetic_order": "none"}, "notes_on_the_results": {"notes": ["A second learned potential, PET-OMat, gives its own expansion, likewise of a structure that it relaxed, which moves the gap by +4 meV at 0 K and +17 meV at 300 K, with a slope of +0.048 meV/K.", "Halving that mesh moves the shifts at 0 and 300 K by 23 and 8 meV, and the slope by 0.07 meV/K.", "The conduction edge's shift was taken 0.10 Å⁻¹ from it, at the nearest point that the sums' meshes hold, which makes it less sure.", "In VASP's runs for the vibrations, the gap between the wave vectors of the ground state's edges is 1.80 eV before any shift."]}, "run_times": {"this_property": ["Our DFT code, r²SCAN single point (24 atoms, 45 k-points): 33 s on 4 vCPUs (AMD EPYC).", "Our DFT code, r²SCAN DFPT permittivity and Born charges with their ground state (24 atoms, 45 k-points, further k-points of its own for the field's response): 1.7 min on 16 vCPUs (AMD EPYC).", "The learned potential PET-MAD, relaxation, and quasi-harmonic phonons in supercells (24-atom unit cell): 5.1 min on 4 vCPUs (AMD EPYC).", "Our DFT code, r²SCAN+rVV10 single point, 7 runs (24 atoms, 96 k-points): 17 to 20 s each on 16 vCPUs (AMD EPYC), summing to 2.2 min.", "Our DFT code, r²SCAN+rVV10 single point with band energies, 7 runs (24 atoms, 36 k-points, bands at 36 k-points): 35 to 39 s each on 16 vCPUs (AMD EPYC), summing to 4.3 min.", "The learned potential PET-OMat, relaxation, and quasi-harmonic phonons in supercells (24-atom unit cell): 4.5 min on 4 vCPUs (AMD EPYC).", "Our DFT code, r²SCAN+rVV10 single point with band energies, 2 runs (24 atoms, 36 k-points, bands at 1 k-point): 38 to 42 s each on 4 vCPUs (AMD EPYC)."]}}